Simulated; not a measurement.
{"formula": "SrAg6Al2", "space_group": "P4/mmm", "property": "optical response and colour of a metal", "method": {"name": "r²SCAN", "program": "dft", "known_error": "In our tests on 21 metals, its reflectance near 633 nm missed the measured one by 4 percentage points in the median, but by 19 to 28 in copper, TiN and AuAl₂, and in an earlier test by 38 in VN."}, "notes": ["The spectrum is that of independent particles, without local fields or spin–orbit coupling. The free electrons' damping isn't calculated, but taken as 0.1 eV. The transitions between bands are smeared by 0.1 eV, and their lifetimes, which would smooth peaks and dips, are left out.", "A reflectance is a flat surface's at normal incidence, and the colour is that of its mirror reflection in daylight. They and ε are means over polarisations. The film is free-standing and has that mean ε, and the sunlight is AM1.5G. The sphere is far smaller than the wavelength, and a value for a range is a mean over photon energy.", "r²SCAN puts the filled d bands of Ag too high, so any transitions from them begin too low, in a true metal by some tenths of an eV.", "The lowest plasmon is taken as the first energy at which ε₁ rises through zero with an ε₂ under 2, or under 5 if that zero is sharp. The strongest peak of energy loss can lie far higher."], "structure": {"cell": {"a": 4.591, "c": 8.592}, "sites": [["Sr", "1a", 0, 0, 0], ["Ag", "1b", 0, 0, 0.5], ["Ag", "1d", 0.5, 0.5, 0.5], ["Ag", "4i", 0, 0.5, 0.304], ["Al", "2h", 0.5, 0.5, 0.1556]], "relaxed_in": "r²SCAN", "starting_structure": "a calculated one from the Alexandria database"}, "values": {"unscreened_plasma_energy_of_free_electrons_eV": 5.53, "least_unscreened_plasma_energy_over_polarisations_eV": 4.99, "polarisation_of_plasmon_and_onset": "across c", "lowest_plasmon_eV": 7.99, "interband_onset_eV": null, "reflectance_percent": {"450 nm": 72, "550 nm": 76, "633 nm": 78, "650 nm": 78}, "permittivity_at_633_nm": {"ε1": -17, "ε2": 11}, "interband_ε2": {"0.5 eV": 84, "0.75 eV": 80, "1 eV": 38, "1.25 eV": 22, "1.5 eV": 19, "2 eV": 10, "3 eV": 3.8, "5 eV": 3.9}, "plasmonic_quality_−ε1/ε2_at_633_nm": 1.5, "colour_CIELAB": {"L*": 90, "a*": 0, "b*": 4, "C*": 4}, "sunlight_absorbed_by_an_opaque_piece_percent": 23, "daylight_through_a_10_nm_film_percent": 37, "width_of_hyperbolic_range_eV": 0.0, "absorption_of_a_small_sphere_in_water_um2_per_um3": {"400 to 700 nm": 28, "700 to 1350 nm": 3.3}, "mean_interband_ε2_from_800_to_2500_nm": 47}, "ground_state": {"method": "r²SCAN", "program": "dft", "energy_above_hull_meV_per_atom": 64, "magnetic_order": "none"}, "notes_on_the_results": {"notes": ["The free electrons' plasma energy is 5.53 eV (5.8 across c and 5.0 along c). The plasmon is given for light polarised across c, where the crystal conducts best. With the transitions between bands, the lowest plasmon lies at 7.99 eV, where that polarisation's ε₁ rises through zero and ε₂, with the free electrons' part, is 1.7. By axis, the lowest plasmons are: 7.99 eV across c and 7.50 eV along c.", "Up to 8 eV, the mean ε₂ of the transitions between bands has a local peak of 5.2 at 4.4 eV. For light polarised across c, the ε₂ of the transitions between bands is already over 1 at 0.3 eV, the lowest energy that is looked at, so no onset is given. A clear window, in which it stays under 1 just above the plasmon, is looked for only where the plasmon lies under 5 eV.", "At 633 nm, by axis, ε is −15 + 12i across c and −21 + 9.3i along c. Depending on the polarisation, it reflects 74% across c and 85% along c, a contrast of 10 points by the unrounded values.", "Between 0.5 and 5 eV, a small sphere of it in water absorbs with its most prominent peak at 3.28 eV, where its cross-section for each volume is 118 μm² per μm³ and ε is −3.2 + 2.0i. The sphere's plasmon needs ε₁ near −3.5 and a small ε₂.", "From 7.50 eV to 8 eV, the highest that is looked at, ε₁ is negative for one polarisation and positive for another. But to count as hyperbolic it has to be larger in size than ε₂ in both, and no such range is 0.05 eV wide. Within that stretch it comes nearest at 7.67 eV, where ε is −0.16 + 1.8i across c and 0.15 + 1.7i along c."]}, "run_times": {"this_property": ["r²SCAN single point with independent-particle optics (9 atoms, 384 k-points, 192-point k-mesh for the optics, 127 bands, k·p interpolation between the k-points): 2.2 min on 4 vCPUs (Intel Xeon)."]}}